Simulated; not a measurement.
{"material": "amorphous Ge₅₀Te₅₀", "family": "selector and phase-change alloys", "design": {"base": "Ge", "second": "Te", "second_percent": 50, "third": null, "third_percent": 0, "fourth": null, "fourth_percent": 0}, "nominal_atomic_percent": {"Ge": 50.0, "Te": 50.0}, "method": "One cell of this glass, which learned potentials quenched from the melt and DFT then relaxed. One cell's values scatter about the glass's. The melts were cooled under a load, which was chosen to bring six trial glasses near their measured densities. So fast a quench leaves more disorder than a real glass has, and the composition may really crystallise or unmix. The cells were relaxed in r²SCAN+rVV10 at one k-point, without spin, first by VASP and then more tightly by our DFT code, which moved this cell's atoms by up to 0.56 Å. The density, the neighbours, the spectrum and HSE06's levels are our DFT code's, of the cells as it left them. The moduli, the formation energy and any dielectric constant are VASP's, of the cells as VASP had left them. A cell counts as relaxed if no force is over 0.15 eV/Å. A learned potential proposes how the ions follow a strain or a field, and directions in which it slides are pinned. That can leave one cell's modulus a fifth too high. The moduli are Voigt's averages, an upper bound. Neighbours are counted within 0.4 Å of the sum of their covalent radii but not across four-membered rings, and their means are over the atoms. The mean bond length averages each kind of bond's median. The formation energy is from the elements' crystals and molecules, whose runs had their own cutoff and k-meshes, with no correction. The electrons' responses are plain r²SCAN's. The spectrum is our DFT code's, of independent electrons on a 2×2×2 mesh, with the empty bands raised by HSE06's shift. Tauc's line is fitted where α is 100,000 to 400,000 per cm. The index is at 1550 nm, from that spectrum alone. The index leaves out the defects' absorption, below the Tauc gap or under 0.25 eV in r²SCAN. A nearly gapless cell's index can be a fifth from the others'. In plain r²SCAN this cell's gap is 0.42 eV at Γ, but 0.09 eV on the spectrum's mesh, so a gap at Γ overstates its band gap.", "check_against_measurements": {"summary": "Against measurements on chalcogenide films and glasses, this method's mean error, and its root-mean-square error in a change, were: density 3% low and 4% (32 cases, and 1 with no value); Young's modulus 14% low and 20% (32 cases); index 7% high and 11% (18 cases); dielectric constant κ 4% high and 24% (8 cases, and 2 with no value); Tauc gap 22% low and 29% (27 cases). Over amorphous materials of all sorts, they were 1% high and 2% for 50 bond lengths, and 1% high and 13% for 53 coordination numbers. Between like materials the Tauc gap did no better than predicting no change. There were too few cases to judge dielectric constant κ. No formation energy or thermal conductivity was compared. The check didn't have our DFT code's relaxation, spectra and levels, so the errors with those are untested.", "properties": {"density": {"bar": "met", "least_change_taken_as_resolved": "10%"}, "Young's modulus": {"bar": "missed, with an error in a change of 20%, against a bar of 13% and 44% for predicting no change", "least_change_taken_as_resolved": "22%"}, "refractive index": {"bar": "missed, with an error in a change of 11%, against a bar of 3.5% and 22% for predicting no change", "least_change_taken_as_resolved": "13%"}, "mean bond length": {"bar": "missed, with an error in a change of 2.7% among films, against a bar of 2% and 22% for predicting no change", "least_change_taken_as_resolved": "4%"}, "mean coordination number": {"bar": "missed, with an error in a change of 13% (15% among films), against a bar of 10% and 69% for predicting no change", "least_change_taken_as_resolved": "17%"}}, "failed": {"Tauc gap, between like materials": "an error in a change of 29%, against a bar of 9% and 24% for predicting no change"}}, "atoms_in_the_cell": {"Ge": 50, "Te": 50}, "density_g_per_cm3": 5.616, "youngs_modulus_gpa": null, "mean_coordination": 3.02, "mean_bond_length_angstrom": 2.708, "formation_energy_ev_per_atom": 0.065, "refractive_index": 4.952, "bulk_modulus_gpa": null, "shear_modulus_gpa": null, "hse06_gap_between_levels_at_gamma_ev": 0.591, "failures": ["It gave no response to a field. As VASP had left it, its gap in r²SCAN is under 0.25 eV, which is too narrow for a finite field."], "structure_from_the_learned_potential": {"cubic_cell_side_angstrom": 14.217, "positions_angstrom": {"Ge": [[8.319, 14.103, 13.803], [7.156, 8.672, 9.554], [7.108, 12.659, 1.458], [7.491, 4.868, 11.417], [3.639, 9.071, 12.021], [3.096, 3.062, 7.854], [9.854, 6.517, 2.863], [6.187, 7.194, 0.424], [9.127, 3.214, 10.509], [7.117, 3.382, 6.967], [2.272, 12.077, 14.076], [3.026, 13.758, 5.754], [4.399, 4.175, 13.328], [5.089, 11.603, 2.544], [11.254, 0.662, 11.784], [1.585, 7.556, 11.72], [0.859, 0.039, 8.637], [3.254, 11.284, 5.768], [13.332, 6.982, 0.83], [12.349, 12.399, 12.15], [0.381, 8.944, 6.249], [0.489, 8.972, 8.824], [6.322, 5.875, 4.405], [4.237, 11.901, 9.749], [10.149, 0.687, 7.685], [0.594, 0.25, 5.17], [3.544, 0.87, 11.939], [6.08, 8.93, 5.879], [11.699, 12.38, 5.542], [1.804, 9.836, 4.274], [13.573, 8.742, 11.855], [9.204, 6.389, 7.544], [0.424, 6.396, 6.287], [5.128, 0.788, 5.009], [13.589, 4.275, 3.427], [5.196, 9.113, 1.928], [1.332, 14.119, 11.198], [5.619, 10.986, 11.956], [12.776, 3.469, 9.57], [10.731, 6.8, 5.358], [13.286, 9.582, 2.194], [7.719, 11.919, 8.193], [0.435, 3.394, 13.381], [1.276, 5.878, 9.917], [7.37, 3.375, 1.774], [9.77, 8.523, 13.536], [5.811, 1.34, 10.77], [8.761, 0.859, 4.045], [10.822, 13.006, 1.841], [2.765, 3.479, 2.984]], "Te": [[1.464, 5.953, 13.891], [4.345, 3.311, 5.42], [1.834, 11.535, 10.913], [6.524, 6.314, 7.156], [10.648, 9.043, 1.864], [8.413, 9.499, 7.218], [0.331, 1.964, 2.857], [10.107, 1.239, 1.222], [2.803, 12.854, 2.582], [10.184, 11.953, 13.75], [1.44, 5.866, 3.597], [12.442, 4.739, 5.77], [7.566, 8.162, 3.612], [3.922, 9.922, 7.977], [8.453, 4.096, 4.217], [13.938, 0.179, 13.282], [7.316, 0.61, 6.547], [2.933, 9.437, 0.342], [9.755, 3.706, 7.958], [12.394, 0.786, 9.326], [10.397, 12.25, 8.111], [9.231, 7.025, 10.136], [3.739, 7.985, 4.245], [8.648, 6.096, 0.064], [13.17, 12.436, 2.734], [2.762, 2.142, 14.198], [5.424, 7.112, 12.066], [0.581, 2.268, 7.006], [8.698, 0.615, 10.463], [2.739, 5.873, 7.703], [8.921, 12.245, 3.528], [5.973, 1.086, 2.512], [4.827, 13.163, 13.349], [12.423, 9.994, 9.896], [5.073, 4.971, 1.649], [13.223, 6.564, 8.856], [8.068, 11.029, 10.792], [11.413, 0.904, 5.239], [3.779, 0.02, 8.324], [11.361, 3.407, 11.972], [5.738, 3.699, 9.496], [7.119, 10.187, 0.045], [12.128, 9.104, 5.358], [6.619, 2.58, 13.067], [5.831, 11.628, 5.051], [14.188, 12.233, 6.93], [11.91, 4.782, 1.536], [11.972, 6.905, 12.733], [1.116, 3.31, 10.691], [13.736, 10.546, 13.772]]}}, "structure_relaxed_by_dft": {"cubic_cell_side_angstrom": 14.358, "positions_angstrom": {"Ge": [[8.45, 14.199, 13.934], [7.273, 8.701, 9.591], [7.371, 12.61, 1.414], [7.416, 4.721, 11.645], [3.898, 9.182, 12.086], [3.059, 3.104, 7.891], [9.961, 6.66, 2.823], [6.235, 7.083, 0.37], [9.15, 3.219, 10.581], [7.164, 3.41, 7.003], [2.247, 11.928, 14.15], [3.106, 13.992, 5.883], [4.417, 3.999, 13.566], [5.33, 11.597, 2.572], [11.265, 0.609, 11.563], [1.639, 8.581, 10.868], [0.815, 0.037, 8.678], [3.278, 11.497, 5.784], [13.58, 6.78, 0.603], [12.466, 12.885, 12.332], [0.404, 9.123, 6.353], [0.0, 8.92, 8.863], [6.395, 6.031, 4.544], [3.928, 12.006, 9.601], [10.204, 0.635, 7.693], [0.638, 0.241, 5.218], [3.51, 0.756, 12.235], [6.143, 9.062, 5.939], [11.883, 12.486, 5.394], [1.824, 10.262, 4.109], [13.869, 9.023, 12.17], [9.387, 6.409, 7.777], [0.592, 6.564, 6.173], [5.112, 0.956, 5.013], [13.673, 4.436, 3.531], [5.607, 9.165, 1.79], [1.207, 0.119, 11.435], [5.366, 11.285, 11.483], [13.003, 3.499, 9.722], [10.799, 6.94, 5.538], [13.703, 8.838, 2.091], [7.841, 12.132, 8.447], [0.492, 3.354, 13.725], [1.31, 6.045, 10.178], [7.302, 3.262, 1.974], [10.03, 8.747, 13.839], [5.691, 1.318, 11.046], [8.864, 0.79, 4.079], [11.001, 13.216, 1.853], [2.696, 3.561, 3.032]], "Te": [[1.541, 5.832, 14.174], [4.271, 3.44, 5.425], [1.625, 11.754, 10.904], [6.727, 6.373, 7.335], [11.018, 9.116, 2.014], [8.437, 9.722, 7.297], [0.304, 2.126, 2.905], [10.245, 1.259, 1.104], [2.832, 12.511, 2.528], [10.428, 12.099, 13.913], [1.431, 6.066, 3.583], [12.692, 4.984, 5.989], [7.674, 8.325, 3.686], [3.816, 9.998, 7.929], [8.425, 4.223, 4.335], [14.171, 14.353, 13.761], [7.374, 0.643, 6.474], [3.216, 9.364, 0.219], [9.783, 3.707, 8.01], [12.499, 0.874, 9.208], [10.531, 12.386, 8.245], [9.337, 7.107, 10.359], [3.716, 8.321, 3.897], [8.808, 6.307, 0.149], [13.269, 12.61, 2.871], [2.81, 2.017, 0.166], [5.421, 7.039, 12.175], [0.595, 2.326, 7.011], [8.765, 0.585, 10.651], [2.666, 5.856, 7.785], [9.104, 12.355, 3.542], [5.674, 1.072, 2.482], [4.896, 13.069, 13.387], [12.601, 10.316, 10.246], [5.087, 5.011, 1.684], [13.264, 6.513, 9.104], [8.006, 11.067, 10.976], [11.422, 0.903, 5.254], [3.885, 0.046, 8.42], [11.47, 3.269, 12.038], [5.72, 3.685, 9.716], [7.473, 10.273, 0.111], [12.166, 9.187, 5.792], [6.687, 2.462, 13.322], [5.856, 11.751, 5.109], [14.306, 12.366, 6.854], [12.002, 4.851, 1.563], [12.195, 7.063, 12.757], [1.144, 3.301, 10.955], [13.921, 10.519, 14.325]]}}, "structure_as_vasp_had_left_it": {"cubic_cell_side_angstrom": 14.368, "positions_angstrom": {"Ge": [[8.419, 14.287, 13.874], [7.308, 8.8, 9.642], [7.189, 12.767, 1.372], [7.433, 4.802, 11.64], [3.847, 9.171, 12.174], [3.097, 3.076, 7.983], [10.002, 6.71, 2.812], [6.224, 7.103, 0.477], [9.115, 3.241, 10.523], [7.22, 3.439, 6.886], [2.266, 11.95, 14.202], [3.151, 13.945, 5.985], [4.374, 4.05, 13.596], [5.253, 11.654, 2.642], [11.186, 0.572, 11.489], [1.607, 8.385, 10.917], [0.938, 14.277, 8.689], [3.31, 11.449, 5.928], [13.564, 6.848, 0.557], [12.365, 12.848, 12.254], [0.455, 9.073, 6.381], [0.073, 8.829, 8.876], [6.417, 6.068, 4.5], [4.273, 11.983, 9.854], [10.249, 0.675, 7.653], [0.73, 0.201, 5.248], [3.485, 0.831, 12.266], [6.172, 9.068, 5.983], [11.864, 12.484, 5.252], [1.871, 10.162, 4.273], [13.834, 9.032, 12.089], [9.388, 6.455, 7.752], [0.697, 6.55, 6.064], [5.106, 0.932, 5.065], [13.69, 4.446, 3.488], [5.519, 9.203, 1.85], [1.278, 0.009, 11.38], [5.699, 11.197, 11.934], [12.987, 3.425, 9.687], [10.863, 6.943, 5.511], [13.695, 8.927, 2.024], [7.866, 12.163, 8.46], [0.4, 3.434, 13.682], [1.194, 5.956, 10.124], [7.246, 3.185, 2.004], [9.999, 8.727, 13.772], [5.654, 1.434, 11.065], [8.88, 0.81, 4.037], [10.953, 13.238, 1.786], [2.729, 3.44, 3.08]], "Te": [[1.51, 5.898, 14.104], [4.295, 3.425, 5.504], [1.854, 11.68, 11.045], [6.702, 6.42, 7.306], [10.997, 9.159, 1.94], [8.481, 9.739, 7.332], [0.268, 2.095, 2.962], [10.242, 1.295, 1.05], [2.746, 12.532, 2.64], [10.346, 12.101, 13.889], [1.5, 6.029, 3.512], [12.802, 5.007, 6.002], [7.738, 8.361, 3.702], [4.002, 10.004, 8.073], [8.454, 4.22, 4.332], [14.089, 0.039, 13.583], [7.411, 0.667, 6.46], [3.131, 9.363, 0.331], [9.819, 3.745, 7.959], [12.532, 0.783, 9.191], [10.537, 12.409, 8.116], [9.279, 7.068, 10.377], [3.809, 8.226, 4.169], [8.791, 6.309, 0.194], [13.251, 12.644, 2.753], [2.689, 2.08, 0.158], [5.427, 7.026, 12.312], [0.632, 2.236, 7.099], [8.686, 0.596, 10.579], [2.647, 5.836, 7.812], [9.046, 12.38, 3.464], [5.474, 1.079, 2.494], [4.866, 13.237, 13.534], [12.696, 10.37, 10.115], [5.068, 5.0, 1.738], [13.174, 6.465, 9.048], [8.277, 11.114, 10.945], [11.425, 0.916, 5.191], [3.931, 0.006, 8.52], [11.446, 3.214, 11.998], [5.684, 3.792, 9.738], [7.266, 10.361, 0.011], [12.252, 9.178, 5.685], [6.671, 2.524, 13.358], [5.859, 11.776, 5.16], [14.267, 12.342, 6.733], [12.023, 4.879, 1.5], [12.122, 7.103, 12.726], [1.112, 3.293, 10.952], [13.902, 10.56, 14.223]]}}, "electronic_dielectric_constant": null, "notes_on_the_results": {"why_null": "Values of youngs_modulus_gpa, bulk_modulus_gpa and shear_modulus_gpa that aren't known to be sound are left out."}, "run_times": ["melt and quench on a learned NEP in LAMMPS, and an anneal on PET-MAD-S 1.6, 6 runs (100 atoms): 728 to 1,445 s each on 4 vCPUs (AMD EPYC, Intel Xeon).", "r²SCAN+rVV10 relaxation in our DFT code, 6 runs (100 atoms): 80 to 363 s each on 8 vCPUs (Intel Xeon).", "r²SCAN optical spectrum and HSE06 levels in our DFT code, 6 runs (100 atoms): 109 to 497 s each on 16 vCPUs (AMD EPYC, Intel Xeon)."]}